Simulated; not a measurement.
{"formula": "YIr2", "space_group": "Fd-3m", "property": "relaxed structure and formation energy", "method": {"name": "r²SCAN", "program": "dft", "known_error": "On alloys and other crystals with few anions or none in our tests, it missed measured formation enthalpies by 0.05 eV per atom and volumes by 1.5% on average. Its competing phases and elements may have used any of our builds. Put on one zero, their energies agreed within 0.13 meV per atom in nine of ten, but about one magnetic run in fifty ended in another state."}, "notes": ["A learned potential took the relaxation's first steps, and DFT finished it. No distortion of lower symmetry was looked for, except any that an order of spins or orbitals brings, so the crystal may be unstable against one.", "The values with spin–orbit coupling rest on a further run, with no atom moved. All the others leave it out.", "The hull is built from a list of measured and predicted phases of these elements, in the same method. Most of those were relaxed by a learned potential and then loosely by DFT, which in a few left the potential's cell as it was.", "In our tests the cohesive energies of 22 transition metals missed by 0.4 eV per atom on average, and a compound carries its elements' errors in proportion.", "The states at the Fermi level are averaged over about 0.1 eV.", "The formation energy is relative to hcp Y (ferromagnetic in r²SCAN, unlike the real metal; the moments lower that metal by about 40 meV per Y atom) and fcc Ir.", "Our list of phases has no other structure of this formula, so none was compared."], "caution": "Some of these results are doubtful; see the notes after them.", "values": {"formation_energy_eV_per_atom": -0.872, "energy_above_hull_meV_per_atom": 0, "cohesive_energy_eV_per_atom": 7.0, "band_gap_eV": 0.0, "states_at_fermi_level_per_eV_per_atom": 0.52, "unenhanced_sommerfeld_coefficient_mJ_per_K2_per_mol_of_atoms": 1.23, "density_g_per_cm3": 14.68, "volume_Å3_per_atom": 17.85, "magnetic_order": "none", "formation_energy_with_spin_orbit_eV_per_atom": -0.88, "band_gap_with_spin_orbit_eV": 0.0, "states_at_fermi_level_with_spin_orbit_per_eV_per_atom": 0.73, "dimensions_of_bonding": 3, "is_polar": false, "nearest_neighbours_Å": {"Ir–Ir": 2.67, "Y–Ir": 3.13}, "neighbours": {"Y": "12 Ir at 3.13 Å and 4 Y at 3.26 Å", "Ir": "6 Ir at 2.67 Å and 6 Y at 3.13 Å [icosahedron]"}, "lowest_mixture_of_other_formulas": [{"formula": "YIr3", "space_group": "P6_3/mmc", "share_of_atoms": 0.667, "formation_energy_eV_per_atom": -0.651, "structure_is_by_analogy": true}, {"formula": "YIr", "space_group": "Pm-3m", "share_of_atoms": 0.333, "formation_energy_eV_per_atom": -0.863, "structure_is_from": "the Materials Project"}], "energy_above_that_mixture_meV_per_atom": -151}, "measured": ["Measured at an unlisted temperature: a = 7.500 Å (Compton and Matthias, Acta Crystallographica 12, 651, 1959; COD 2310885). The relaxed volume is 1.6% larger.", "The measured enthalpy of formation is −0.616 ± 0.029 eV per atom, by direct-synthesis calorimetry, taken here to be of the form with space group Fd-3m (Selhaoui and Kleppa, Journal de Chimie Physique et de Physico-Chimie Biologique, 1993).", "A measured enthalpy of formation is usually for about 298 K, and from the elements in their standard states. It includes zero-point motion and the heat that the compound and its elements take up from 0 K, which a calculated formation energy leaves out.", "Measured: band gap 0 eV (a metal, no gap).", "Measured: formation enthalpy -178.2 kJ/mol (powder, direct synthesis calorimetry at 1473 K).", "Measured: formation enthalpy -178.2 kJ/mol, or -0.6156 eV/atom (powder, direct synthesis calorimetry at 1473 K).", "Measured: formation enthalpy -178 kJ/mol, or -0.616 eV per atom (give or take 0.029, by direct-synthesis calorimetry).", "Measured: volume 17.58 Å³/atom (diffraction).", "Measured: volume 17.75 Å³/atom (diffraction)."], "structure": {"origin_choice": 2, "cell": {"a": 7.539}, "sites": [["Y", "8a", 0.125, 0.125, 0.125], ["Ir", "16d", 0.5, 0.5, 0.5]], "relaxed_in": "r²SCAN", "before_relaxation": {"source": "a measured one from the Crystallography Open Database", "space_group": "Fd-3m", "origin_choice": 2, "cell": {"a": 7.5}, "sites": [["Y", "8a", 0.125, 0.125, 0.125], ["Ir", "16d", 0.5, 0.5, 0.5]]}}, "notes_on_the_results": {"notes": ["The relaxed crystal is itself among the listed phases, one from the Materials Project, and the Materials Project or the COD lists a sample in its space group.", "No lower state came from starting with parallel spins.", "Spin–orbit coupling's change in the states at the Fermi level is so large that it may come from a sharp peak in the density of states, and is then unreliable."]}, "run_times": {"relaxation_and_ground_state": ["r²SCAN single point, 5 runs (6 atoms): from 4 s (7×7×7 k-mesh, light settings) to 10 s (7×7×7 k-mesh, spin-polarised, light settings) on 4 vCPUs (AMD EPYC), summing to 31 s.", "r²SCAN relaxation (6 atoms, 7×7×7 k-mesh, 5 steps): 6 s on 4 vCPUs (AMD EPYC).", "r²SCAN single point with band energies (6 atoms, 432 k-points, bands at 83 k-points): 10 s on 4 vCPUs (AMD EPYC).", "r²SCAN single point with density of states (6 atoms, 6×6×6 k-mesh, 12×12×12 k-mesh for the density of states): 7 s on 4 vCPUs (AMD EPYC).", "r²SCAN+SOC single point with density of states (6 atoms, 6×6×6 k-mesh, 12×12×12 k-mesh for the density of states): 9 s on 16 vCPUs (Intel Xeon).", "Together these used 6.0 vCPU-minutes."]}}